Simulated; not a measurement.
{"formula": "Sr2Ir4Sn3Sb", "space_group": "P-4m2", "property": "orbital make-up of the electronic states", "method": {"name": "r²SCAN, with Löwdin's projections of the states", "program": "our DFT code", "known_error": "In our tests on 61 crystals, our DFT code and VASP agreed within 0.05 eV on a centre and 1 point on a share nine times in ten, but another choice of orbitals often changes a share by 10 to 60% of itself, and typically moves a centre by 0.1 eV, or by 0.3 for an early metal's d and 0.7 for a metal's p."}, "notes": ["Our DFT code projects the states on free atoms' orbitals, made orthogonal by Löwdin's method, and our own script averages over energy, so counts and shares are approximate.", "A shell's centre is the mean energy of the middle 80% of its filled states, over all its element's atoms, and its marks are the means around their 10% and 90% points. Its count includes its share of the bonds, so a formally empty shell has one too.", "Energies are from the Fermi level, and states are counted down to −12 eV, or −17 for Sn 5s, Sn 5p, Sb 5s and Sb 5p. A shell may have gaps between its marks, so its centre is a mean and needn't be a level. Weight in a distant band can pull a mark far out, and the centre too.", "Densities of states are of both spins, and are converged to about 5%, except beside narrow peaks and in dips. Those at the Fermi level are averaged over about 0.1 eV, so beside a steep edge they take in its tail.", "The rest of the states lies in shells that aren't named, such as most elements' outer s, or in no orbital, as between the atoms. Most metals' empty p shells aren't projected on, so their neighbours' counts and shares take in part of that weight.", "The empty d shell of Sr is projected on for the shares, and not for the counts.", "The d shell of Sr is wide enough to take in part of the neighbours' states, so its weight at the Fermi level can be too high.", "These states are calculated without spin–orbit coupling, which would split Ir 5d, Sb 5p and Sn 5p."], "values": {"filled_shells": {"Ir 5d": {"electrons_per_atom": 8.3, "centre_eV": -2.59, "lower_mark_eV": -4.5, "upper_mark_eV": -1.2}, "Sn 5s": {"electrons_per_atom": 1.5, "centre_eV": -8.04, "lower_mark_eV": -9.5, "upper_mark_eV": -3.1}, "Sn 5p": {"electrons_per_atom": 2.8, "centre_eV": -3.5, "lower_mark_eV": -5.8, "upper_mark_eV": -0.8}, "Sb 5s": {"electrons_per_atom": 1.6, "centre_eV": -10.24, "lower_mark_eV": -11.7, "upper_mark_eV": -4.4}, "Sb 5p": {"electrons_per_atom": 3.4, "centre_eV": -4.09, "lower_mark_eV": -7.1, "upper_mark_eV": -0.7}}, "states_at_the_fermi_level_per_eV_per_atom": 0.47, "mean_states_per_eV_per_atom_in_ranges_from_the_fermi_level": {"−1.5 to 0 eV": 0.53, "−0.3 to 0 eV": 0.47, "0 to 0.3 eV": 0.46, "0 to 1.5 eV": 0.48}, "shares_at_the_fermi_level_percent": {"Ir 5d": 39, "Sn 5p": 20, "Sr 4d": 17, "Sb 5p": 11, "Sn 5s": 3, "Sb 5s": 1, "the rest": 9}, "states_at_the_fermi_level_per_eV_per_atom_of_its_element": {"Sr 4d": 0.4, "Ir 5d": 0.46, "Sn 5s": 0.05, "Sn 5p": 0.32, "Sb 5s": 0.029, "Sb 5p": 0.5}}, "structure": {"cell": {"a": 4.551, "c": 10.739}, "sites": [["Sr", "2g", 0, 0.5, 0.2442], ["Ir", "1a", 0, 0, 0], ["Ir", "1b", 0.5, 0.5, 0], ["Ir", "2g", 0, 0.5, 0.6256], ["Sn", "1c", 0.5, 0.5, 0.5], ["Sn", "2g", 0, 0.5, 0.8716], ["Sb", "1d", 0, 0, 0.5]], "relaxed_in": "r²SCAN", "starting_structure": "a calculated one from the Alexandria database"}, "ground_state": {"method": "r²SCAN", "program": "our DFT code", "energy_above_hull_meV_per_atom": 31, "magnetic_order": "none"}, "notes_on_the_results": {"notes": ["Within 1.5 eV of the Fermi level the density of states, per eV and atom and averaged over about 0.1 eV, is highest (0.93) at the lower end of that range. Within 1.5 eV of the Fermi level it is lowest (0.38) at +0.40 eV."]}, "run_times": {"this_property": ["Our DFT code, r²SCAN single point with density of states, 2 runs (10 atoms, 256 k-points, 1,350-point k-mesh for the density of states): 37 to 42 s each on 16 vCPUs (AMD EPYC).", "Of these, the runs added for the analysis of the shells (methods run: r²SCAN) used 9.9 vCPU-minutes.", "Of these, the runs added for the analysis of the Fermi level (methods run: r²SCAN) used 11 vCPU-minutes.", "A calculation may also rest on runs that weren't added for it."]}}